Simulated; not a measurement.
{"formula": "K5CoO2S", "space_group": "P4/mmm", "property": "magnetic ground state among collinear orders", "method": {"name": "r²SCAN+rVV10", "program": "dft", "known_error": "On insulators without a U in our tests, it told rightly whether a magnet has a net moment or is an antiferromagnet in 124 of 135, missed measured ordered moments by 0.4 μB on average, and gave an order to 9 of 22 that really have none. Its competing phases and elements may have used any of our builds. Put on one zero, their energies agreed within 0.13 meV per atom in nine of ten, but about one magnetic run in fifty ended in another state."}, "notes": ["The moments are spins alone, and a site's is that within a sphere whose radius is about 0.4 of its atom's shortest bond.", "Without a U, the gap in r²SCAN+rVV10 of a compound with moments on an open d shell can be several times too narrow."], "caution": "Some of these results are doubtful; see the notes after them.", "structure": {"cell": {"a": 5.201, "c": 8.632}, "sites": [["K", "1a", 0, 0, 0], ["K", "4i", 0, 0.5, 0.2563], ["Co", "1b", 0, 0, 0.5], ["O", "2g", 0, 0, 0.299], ["S", "1c", 0.5, 0.5, 0]], "relaxed_in": "r²SCAN+rVV10", "starting_structure": "a calculated one, made by putting other elements into a structure from the Materials Project or the Crystallography Open Database and relaxing it with the learned potential PET-OMat"}, "values": {"magnetic_order": "antiferromagnetic", "kind_of_order_is_decided_in_this_method": true, "net_moment_μB_per_formula_unit": 0.0, "site_moments_μB": {"Co": [1.68, -1.68], "O": [0.15, -0.15]}, "list_of_orders": [{"order": "the ground state's order (spins opposed in all of the Co–Co pairs at 5.20 Å and all at 8.63 Å)", "energy_meV_per_magnetic_atom": -5.9}, {"order": "spins opposed in all of the Co–Co pairs at 5.20 Å and none at 8.63 Å", "energy_meV_per_magnetic_atom": -5.8}, {"order": "spins opposed in half of the Co–Co pairs at 5.20 Å and all at 8.63 Å", "energy_meV_per_magnetic_atom": -4.1}, {"order": "spins opposed in half of the Co–Co pairs at 5.20 Å and none at 8.63 Å", "energy_meV_per_magnetic_atom": -4.0}, {"order": "parallel spins", "energy_meV_per_magnetic_atom": 0}]}, "ground_state": {"method": "r²SCAN+rVV10", "program": "dft", "energy_above_hull_meV_per_atom": 1}, "notes_on_the_results": {"notes": ["By their coarse meshes of k-points, the list's energies can be several meV off.", "Spins are opposed in all of the Co–Co pairs at 5.20 Å and in none at 7.35 Å. The spins form alternating (111) layers, 3.4 Å apart.", "This is the lowest state found from seven collinear starts. The list's distances and energies, per Co, are from rougher runs with fewer k-points, on the structure relaxed from parallel spins. With the full k-points, and relaxed only where that promised a gain, this state lies 5.9 meV per Co below parallel spins. Relaxing this order promised next to no gain, so its structure is the one to which the parallel start relaxed. The list leaves out further states, from −0.1 up."]}}